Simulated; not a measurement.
{"property": "core-level binding energies and their shifts (XPS)", "surface": "bare NiAl(110)", "species": "Zr(NMe2)4 (tetrakis(dimethylamido)zirconium), adsorbed whole. Its Zr is bonded to 1 Ni of the surface; 2 of its N are each bonded to 1 Al of the surface.", "structure_from": "r²SCAN+rVV10 in our DFT code relaxed it, after a search with a learned potential. It's the lowest structure found in which the adsorbate stays whole, and its reactions, which may lead lower, weren't searched for. In that functional it lies at -2.54 eV from the clean slab and the free adsorbate.", "series": ["Core levels after adsorption of the compounds M(NMe2)4 on bare NiAl(110), changing the central atom M", "Core levels after adsorption of Zr(NMe2)4 on bare silicides and aluminides, changing the compound"], "slab": "The slab was cut from the bulk crystal, with 4 atomic layers. The lowest 2 are held at the bulk's places. Here its cell has 32 Ni, 32 Al, Zr, 8 C, 4 N and 24 H in all, on 0.92 nm², which makes 1.08 of the added species per nm².", "definition": "A binding energy is the energy that takes one electron out of that atom's core shell, with the other electrons relaxed and the nuclei held, as in the main line of an X-ray photoelectron spectrum (XPS). It counts from the Fermi level. For a shift from a gas, the clean face's work function is added. A shift is this line less the other, so that a positive one is a higher binding energy. Its initial-state part is the change in the depth of the shell's Kohn–Sham level without a hole, and its final-state part is the rest, which is negative where the hole is better screened. Satellites, multiplets and vibrations are left out.", "method": "Plane-wave PAW DFT in VASP 6.6.1, in r²SCAN, RPBE and PBEsol, all on that one structure, with a cutoff of 450 eV, real-space projectors, Gaussian smearing of 0.15 eV, a Γ-centred 3×3 mesh, and the Coulomb kernel cut off across the vacuum. The PAW files are Ni, Al_GW, Zr_sv, C, N_GW and H. Each energy is the difference of two self-consistent total energies, with and without the hole (ΔSCF). The hole is spherical and has no spin, and the rest of the core is frozen. The runs have no spin. The electron goes to the Fermi level. Our own classical correction, for a charge and its mirror image with the calculated dipole, takes out the repulsion of the hole's periodic images. Charges are Bader's, from critic2, and count the hole's own. They're only a rough guide to a shift, since a hole makes its atom's basin swell, and the border between two atoms of one element moves easily. So a species' gain of Bader electrons overstates what the hole draws from the slab, most of all where its atom is bonded to the surface. A bond here is a distance within about 0.4 Å of the sum of two covalent radii.", "scale": "The calculation gives only differences, so each functional is made to match one measured line of each element, which no shift depends on: Zr 3d5/2 at 178.8 eV from the Fermi level in zirconium (as given by the X-Ray Data Booklet); N 1s at 405.52 eV in NH3 gas (as given by Jana and Herbert, 2023); C 1s at 290.84 eV in CH4 gas (as given by Wang and Chong, 2025); Ni 2p3/2 at 852.8 eV from the Fermi level in NiAl (as given by Hsu et al., 1988); Al 2p3/2 at 72.7 eV from the Fermi level in aluminium (as given by Preobrajenski et al., 2021).", "known_errors": "Our lab check was on faces of metals, clean and with atoms or small molecules. r²SCAN missed 19 measured shifts of the substrate's own top atoms by 0.07 eV on average, or 20% of their mean size (RPBE by 0.06 eV and PBEsol by 0.06 eV), and by 0.1 at most, and had the right sign in 15 of the 15 of 0.2 eV or more. It missed 34 binding energies by 0.20 eV on average, or 0.05% (RPBE by 0.26 eV and PBEsol by 0.27 eV), and by 0.7 at most. In a change of those from one species or surface to another it missed by 0.29 eV, or 23% of the changes' mean size. That met our own marks. It had no case like this one, with such a species on this sort of substrate, so these values' errors may be larger. A transition metal's own line in a compound is less sure: r²SCAN missed 6 measured shifts of Ti, Cr, Fe and Co between gases by 0.45 eV on average, or 18% (HSE06 by 0.30 eV). The scale of Zr and Al is set in a metallic crystal, and carries over to other materials less well. On such scales r²SCAN's binding energies of gases were off from measurements by -0.1 to +0.1 eV for Sn, -1.2 to -0.3 eV for Ti, -1.1 to -0.3 eV for Cr, +0.3 to +0.4 eV for Fe and +0.2 to +0.9 eV for Co (at most 0.3%), and no other element was tested. A distance between such a line and another element's has that error too, and shifts between like compounds should be surer. On the molecules by which we chose the PAW files, r²SCAN's shifts differed on average from those of all-electron PySCF, whose whole core relaxes, by 0.05 eV for Zr (2%; 4 molecules; 0.05 eV in the final-state part alone), 0.04 eV for N (1%; 8 molecules; 0.02 eV in the final-state part alone), 0.05 eV for C (1%; 10 molecules; 0.03 eV in the final-state part alone), 0.08 eV for Ni (8%; 3 molecules; 0.23 eV in the final-state part alone) and 0.15 eV for Al (6%; 6 molecules; 0.09 eV in the final-state part alone). In tests on Al, Cu or Ru, a line moved by 0.02 eV on average and 0.07 at most with the holes twice as far apart, at the same coverage (6 holes, in PBEsol); by 0.01 eV on average and 0.02 at most with a finer k-mesh (6 holes, in PBEsol); by 0.04 eV on average and 0.14 at most with a cutoff of 600 eV and exact projectors (6 holes, in r²SCAN). At the top of a tall species the holes' distance moved one by 0.11 eV. No thicker slab of a metal was tested. No shift of a surface species from a free molecule was checked against measurements, and such a one also has the error of the face's vacuum level. The lines are for this coverage, and include the field of the species in the other cells. In three PBEsol tests outside metals, a quarter of the coverage moved a line by 0.14 to 0.37 eV, or 14 to 27% of the species' change to the vacuum level. A line also depends on its structure: bonds 0.02 Å shorter moved one molecule's Hf 4f by 0.22 eV.", "substrate": {"about": "Its own lines are of a hole in a supercell of 128 atoms of the bulk crystal, at the slab's calculated lattice. The scales' crystals have lattices of their own, so even a pure metal's line can differ a little from the one that sets its scale.", "binding_energy_eV": {"Ni 2p3/2": {"r²SCAN": 852.87, "RPBE": 852.87, "PBEsol": 852.87}, "Al 2p3/2": {"r²SCAN": 72.42, "RPBE": 72.48, "PBEsol": 72.46}}, "clean_face's_work_function_eV": {"r²SCAN": 4.83, "RPBE": 4.62, "PBEsol": 4.81}, "work_function_with_the_species_in_r²SCAN_eV": 3.36}, "lines": [{"line": "Zr 3d5/2", "atom": "Zr1", "which_is": "Zr in Zr(NMe2)4, bonded to 4 N, and to Ni of the surface", "atoms_like_it_with_itself": 1, "bond_lengths_ang": {"N": [2.05, 2.05, 2.37, 2.37], "surface Ni": [2.7]}, "height_over_the_clean_face's_outermost_heavy_atom_ang": 2.6, "binding_energy_eV": {"r²SCAN": 180.33, "RPBE": 180.2, "PBEsol": 180.1}, "shifts": [{"from": "free Zr(NMe2)4's Zr bonded to 4 N", "eV": {"r²SCAN": -0.07, "RPBE": -0.21, "PBEsol": -0.02}, "initial-state_part_in_r²SCAN_eV": 2.24, "final-state_part_in_r²SCAN_eV": -2.31}], "in_r²SCAN": {"bader_charge_without_and_with_the_hole_e": [2.24, 1.93], "species'_gain_of_bader_electrons_with_the_hole": 1.01, "correction_for_the_hole's_images_already_included_eV": -0.01}}, {"line": "N 1s", "atom": "N2", "which_is": "N in Zr(NMe2)4, bonded to 2 C and Zr, and to Al of the surface", "atoms_like_it_with_itself": 2, "bond_lengths_ang": {"C": [1.47, 1.47], "Zr": [2.37], "surface Al": [1.98]}, "height_over_the_clean_face's_outermost_heavy_atom_ang": 2.4, "binding_energy_eV": {"r²SCAN": 398.09, "RPBE": 398.12, "PBEsol": 398.27}, "shifts": [{"from": "free Zr(NMe2)4's N bonded to 2 C and Zr", "eV": {"r²SCAN": 0.07, "RPBE": -0.05, "PBEsol": 0.07}, "initial-state_part_in_r²SCAN_eV": 1.87, "final-state_part_in_r²SCAN_eV": -1.8}], "in_r²SCAN": {"bader_charge_without_and_with_the_hole_e": [-1.47, -1.3], "species'_gain_of_bader_electrons_with_the_hole": 0.48, "correction_for_the_hole's_images_already_included_eV": -0.03}}, {"line": "C 1s", "atom": "C3", "which_is": "C in Zr(NMe2)4, bonded to 3 H and N", "atoms_like_it_with_itself": 8, "bond_lengths_ang": {"H": [1.09, 1.1, 1.1], "N": [1.47]}, "height_over_the_clean_face's_outermost_heavy_atom_ang": 3.1, "binding_energy_eV": {"r²SCAN": 285.34, "RPBE": 285.33, "PBEsol": 285.3}, "shifts": [{"from": "free Zr(NMe2)4's C bonded to 3 H and N (the mean of 8 such atoms, at 290.89 eV in r²SCAN, which lie from 290.81 to 290.98)", "eV": {"r²SCAN": -0.73, "RPBE": -0.87, "PBEsol": -0.76}, "initial-state_part_in_r²SCAN_eV": 1.18, "final-state_part_in_r²SCAN_eV": -1.91}], "in_r²SCAN": {"bader_charge_without_and_with_the_hole_e": [0.32, -0.81], "species'_gain_of_bader_electrons_with_the_hole": 0.48, "range_of_the_like_atoms'_initial-state_shifts_from_this_one_eV": [-0.09, 0.41], "correction_for_the_hole's_images_already_included_eV": -0.05}}, {"line": "N 1s", "atom": "N4", "which_is": "N in Zr(NMe2)4, bonded to 2 C and Zr", "atoms_like_it_with_itself": 2, "bond_lengths_ang": {"C": [1.45, 1.45], "Zr": [2.05]}, "height_over_the_clean_face's_outermost_heavy_atom_ang": 3.8, "doubt": "With a hole in every cell the work function is under 2 eV, so the species probably draws too many electrons. In one such test, putting the holes twice as far apart cut those by 30%, and the line by 0.11 eV.", "binding_energy_eV": {"r²SCAN": 398.06, "RPBE": 398.09, "PBEsol": 398.25}, "shifts": [{"from": "free Zr(NMe2)4's N bonded to 2 C and Zr", "eV": {"r²SCAN": 0.03, "RPBE": -0.09, "PBEsol": 0.04}, "initial-state_part_in_r²SCAN_eV": 1.65, "final-state_part_in_r²SCAN_eV": -1.62}], "in_r²SCAN": {"bader_charge_without_and_with_the_hole_e": [-1.28, -1.19], "species'_gain_of_bader_electrons_with_the_hole": 0.62, "correction_for_the_hole's_images_already_included_eV": -0.11}}, {"line": "Ni 2p3/2", "atom": "Ni5", "which_is": "surface Ni bonded to 6 Al and 4 Ni, and to Zr of the species", "atoms_like_it_with_itself": 1, "bond_lengths_ang": {"Al": [2.43, 2.43, 2.48, 2.48, 2.53, 2.53], "Ni": [2.8, 2.8, 2.84, 2.84], "species Zr": [2.7]}, "height_over_the_clean_face's_outermost_heavy_atom_ang": -0.1, "binding_energy_eV": {"r²SCAN": 853.02, "RPBE": 852.98, "PBEsol": 852.96}, "shifts": [{"from": "the substrate's own line", "eV": {"r²SCAN": 0.15, "RPBE": 0.11, "PBEsol": 0.09}, "initial-state_part_in_r²SCAN_eV": 0.14, "final-state_part_in_r²SCAN_eV": 0.01}], "in_r²SCAN": {"bader_charge_without_and_with_the_hole_e": [-2.0, -1.25], "correction_for_the_hole's_images_already_included_eV": 0.0}}, {"line": "Al 2p3/2", "atom": "Al6", "which_is": "surface Al bonded to 6 Ni and 2 Al, and to N of the species", "atoms_like_it_with_itself": 2, "bond_lengths_ang": {"Ni": [2.53, 2.53, 2.54, 2.54, 2.81, 2.84], "Al": [2.88, 2.91], "species N": [1.99]}, "height_over_the_clean_face's_outermost_heavy_atom_ang": 0.4, "binding_energy_eV": {"r²SCAN": 72.61, "RPBE": 72.67, "PBEsol": 72.65}, "shifts": [{"from": "the substrate's own line", "eV": {"r²SCAN": 0.19, "RPBE": 0.2, "PBEsol": 0.2}, "initial-state_part_in_r²SCAN_eV": 0.24, "final-state_part_in_r²SCAN_eV": -0.05}], "in_r²SCAN": {"bader_charge_without_and_with_the_hole_e": [1.81, 0.49], "correction_for_the_hole's_images_already_included_eV": 0.0}}], "agreement_of_the_functionals": {"shifts_whose_sign_they_agree_on": 2, "shifts_whose_sign_they_disagree_on": 0, "other_shifts_within_0.1_eV_of_zero_in_one_or_more": 4, "their_mean_span": "0.11 eV, or 52% of the shifts' mean size"}, "clean_face's_top_atoms'_binding_energies_in_r²SCAN_eV": ["Al bonded to 6 Ni and 4 Al, 0.0 Å deep: 72.25", "Ni bonded to 6 Al and 4 Ni, 0.2 Å deep: 852.50", "Al bonded to 8 Ni and 6 Al, 2.1 Å deep: 72.27", "Ni bonded to 8 Al and 6 Ni, 2.1 Å deep: 852.83"], "structure": {"about": "In Å, with z along the outward normal. The atoms with lines are numbered, and the rest of the species and the slab's nearest atoms follow.", "cell_ang": [[11.43, 0.0, 0.0], [-5.715, 8.082, 0.0], [0.0, 0.0, 23.0]], "atoms": ["Zr1 0.00 0.00 0.00", "N2 -1.22 -2.02 -0.21", "C3 2.54 1.97 0.48", "N4 1.41 -0.88 1.20", "Ni5 0.01 -0.01 -2.70", "Al6 1.42 2.03 -2.19", "C -1.04 1.29 2.50", "N -1.44 0.87 1.17", "C -2.81 1.25 0.92", "H -1.26 2.36 2.66", "H -1.58 0.73 3.28", "H 0.03 1.16 2.66", "H -3.49 0.82 1.68", "H -3.15 0.90 -0.06", "H -2.94 2.34 0.94", "C 0.50 3.17 0.32", "N 1.24 2.01 -0.21", "H 0.97 4.11 0.01", "H -0.53 3.19 -0.04", "H 0.49 3.14 1.42", "H 3.18 1.19 0.07", "H 2.40 1.77 1.55", "H 3.06 2.92 0.37", "C 1.05 -1.28 2.54", "C 2.77 -1.28 0.91", "H -0.01 -1.14 2.74", "H 1.62 -0.72 3.30", "H 1.27 -2.35 2.70", "H 3.08 -0.95 -0.08", "H 3.48 -0.87 1.64", "H 2.88 -2.38 0.93", "C -2.51 -1.99 0.49", "C -0.47 -3.17 0.32", "H -3.17 -1.23 0.07", "H -3.03 -2.95 0.39", "H -2.38 -1.78 1.56", "H 0.55 -3.19 -0.05", "H -0.44 -3.13 1.41", "H -0.94 -4.12 0.02", "Al -1.40 -2.04 -2.19", "Al -1.41 0.00 -4.66", "Al 1.43 -0.02 -4.66", "Al 1.45 -2.03 -2.62", "Al -1.43 2.02 -2.62", "Ni 0.00 4.04 -2.79", "Ni 2.86 4.03 -2.78", "Ni 2.84 0.01 -2.76", "Ni -0.04 -2.02 -4.64", "Ni 0.05 2.01 -4.64", "Ni 2.83 2.01 -4.66", "Ni -2.83 -0.02 -2.76", "Al 4.30 2.01 -2.60", "Ni 5.72 4.03 -2.79", "Al -1.42 6.06 -2.60", "Al 7.15 2.01 -2.60", "Al 1.43 6.06 -2.60", "Al 1.44 4.05 -4.67"]}, "run_times": ["the ground state of a slab in VASP, in PBEsol and then RPBE and then r²SCAN (101 atoms): 1,388 s on 16 vCPUs (AMD EPYC).", "a core hole of a slab in VASP, in PBEsol and then RPBE and then r²SCAN, 6 runs (101 atoms): 1,003 to 1,839 s each on 16 vCPUs (AMD EPYC)."]}